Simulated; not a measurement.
{"formula": "C28H22N2O18Sm2", "space_group": "P-1", "property": "band gap under pressure", "method": {"name": "r²SCAN+rVV10, from cells of slightly less and more volume with the shape and atoms relaxed, at 0 K", "program": "our DFT code", "known_error": "In our tests of r²SCAN on nine mostly stiff crystals without moments, the gap's dE/d ln V was on average 1.0 eV from the measured one and its dE/dP 7 meV per GPa, though a soft crystal's error per GPa can be many times that; none of those tests used our PAW files with 4f in the core."}, "notes": ["With 4f held in the core, the band edges are those of the other electrons, and the real crystal may have a 4f level between them.", "The remaining notes are on the crystal's structure and ground state.", "Sm is calculated as trivalent, with its 4f electrons held in the core, so their moment and levels are left out. Its PAW file is pslibrary's, regenerated with an added f projector that was set by agreement with VASP.", "Sm's empty 4f level may really lie below the conduction band, and narrow the gap.", "The gap in r²SCAN+rVV10 is usually too narrow, unless a real 4f level lies inside it."], "caution": "Some of these results are doubtful; see the notes after them.", "values": {"gap_slope_with_pressure_meV_per_GPa": -7.1, "gap_slope_with_log_volume_eV": 0.19, "least_direct_gap_slope_with_log_volume_eV": -0.22, "hydrostatic_bulk_modulus_GPa": 27.1}, "structure": {"cell": {"a": 7.218, "b": 8.42, "c": 11.875, "alpha": 74.45, "beta": 87.19, "gamma": 85.75}, "sites": [["N", "2i", 0.0102, 0.2074, 0.0659], ["H", "2i", 0.0885, 0.1143, 0.5622], ["H", "2i", 0.062, 0.1008, 0.3551], ["H", "2i", 0.1059, 0.3753, 0.8492], ["H", "2i", 0.0941, 0.305, 0.5313], ["H", "2i", 0.1387, 0.7251, 0.7969], ["H", "2i", 0.1827, 0.1319, 0.9399], ["H", "2i", 0.2072, 0.1582, 0.7176], ["H", "2i", 0.3635, 0.7515, 0.9133], ["H", "2i", 0.3937, 0.9537, 0.0837], ["H", "2i", 0.4152, 0.1343, 0.7429], ["H", "2i", 0.4283, 0.385, 0.9261], ["Sm", "2i", 0.3007, 0.6888, 0.496], ["C", "2i", 0.0217, 0.8007, 0.8186], ["C", "2i", 0.0424, 0.6273, 0.1324], ["C", "2i", 0.073, 0.4833, 0.3416], ["C", "2i", 0.0903, 0.1015, 0.2648], ["C", "2i", 0.1145, 0.7014, 0.0218], ["C", "2i", 0.1618, 0.1215, 0.0326], ["C", "2i", 0.1603, 0.5584, 0.2243], ["C", "2i", 0.2401, 0.9983, 0.235], ["C", "2i", 0.2774, 0.0229, 0.1128], ["C", "2i", 0.3058, 0.6946, -0.0004], ["C", "2i", 0.3535, 0.5572, 0.2048], ["C", "2i", 0.4066, 0.0429, 0.5148], ["C", "2i", 0.4228, 0.62, 0.0911], ["C", "2i", 0.4885, 0.4799, 0.3], ["O", "2i", 0.0178, 0.2132, 0.5733], ["O", "2i", 0.0844, 0.5714, 0.655], ["O", "2i", 0.164, 0.478, 0.4311], ["O", "2i", 0.2652, 0.9584, 0.5345], ["O", "2i", 0.2924, 0.1203, 0.7811], ["O", "2i", 0.335, 0.89, 0.3094], ["O", "2i", 0.4071, 0.1898, 0.517], ["O", "2i", 0.4284, 0.6546, 0.7011], ["O", "2i", 0.4819, 0.4464, 0.6218]], "relaxed_in": "r²SCAN+rVV10", "starting_structure": "a measured one from the Crystallography Open Database"}, "ground_state": {"method": "r²SCAN+rVV10", "program": "our DFT code", "energy_above_hull_meV_per_atom": 171, "band_gap_eV": 3.31, "magnetic_order_without_4f_moments": "none"}, "notes_on_the_results": {"notes": ["With 2% less and more volume (steps of 0.02 in ln V), and the shape and atoms relaxed, the pressure changes by +0.57 and −0.51 GPa, which is a bulk modulus of 27.1 GPa. Each 1% of volume changes a by 0.27%, b by 0.35% and c by 0.45%, and the angles too.", "The r²SCAN+rVV10 gap changes by −3 meV when squeezed and by +5 meV when stretched, so dE/d ln V is 0.19 eV and dE/dP is −7.1 meV per GPa.", "The least direct gap changes by +4 meV when squeezed and by −5 meV when stretched, so its dE/d ln V is −0.22 eV and its dE/dP is 8.2 meV per GPa.", "A slope of under 1 eV in the volume is within the method's error, so even its sign is unsure."]}, "run_times": {"this_property": ["Our DFT code, r²SCAN+rVV10 relaxation in a fixed cell, 11 runs (72 atoms, 72 k-points): from 1.8 min to 6.7 min (both of those: 9 steps) on 16 vCPUs, summing to 37 min.", "Our DFT code, r²SCAN+rVV10 single point with band energies, 3 runs (72 atoms, 18 k-points, bands at 39 k-points): 26 to 53 s each on 16 vCPUs (Intel Xeon), summing to 1.9 min.", "Together these used 10 vCPU-hours."]}}